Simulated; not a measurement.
{"formula": "CaAuZnSi2", "space_group": "I-4m2", "property": "plasma frequency and Fermi velocity", "method": {"name": "r²SCAN", "program": "The DFT code and BoltzTraP2 26.3.1", "known_error": "In our tests on 28 metals, its plasma frequencies missed the measured ones by 13% in the median and were mostly too high, most of all in the magnets Fe and FeSn, at 1.7 and 2.6 times the measured."}, "notes": ["BoltzTraP2 interpolated the bands from 210 irreducible k-points. The sums over the Fermi surface are at 300 K, without spin–orbit coupling. The plasma frequency is Drude's, unscreened. All electrons are taken to have one mean free path λ, which isn't calculated. Correlations that make electrons heavier are left out."], "structure": {"cell": {"a": 4.19, "c": 10.347}, "sites": [["Ca", "2a", 0, 0, 0], ["Au", "2c", 0, 0.5, 0.25], ["Zn", "2d", 0, 0.5, 0.75], ["Si", "4e", 0, 0, 0.3879]], "relaxed_in": "r²SCAN", "starting_structure": "a calculated one from the Open Quantum Materials Database"}, "values": {"plasma_frequency_eV": 5.07, "rms_fermi_velocity_1e5_m_per_s": 9.28, "resistivity_times_mean_free_path_1e-16_ohm_m2": 18.6, "lowest_plasma_frequency_eV": 4.52, "highest_plasma_frequency_eV": 5.33, "resistivity_times_mean_free_path_along_best_axis_1e-16_ohm_m2": 17.6, "resistivity_times_mean_free_path_along_worst_axis_1e-16_ohm_m2": 20.9}, "ground_state": {"method": "r²SCAN", "program": "dft", "energy_above_hull_meV_per_atom": 10, "magnetic_order": "none"}, "notes_on_the_results": {"notes": ["The plasma frequency is 5.33 eV in the ab plane and 4.52 along c, with a root mean square of 5.07. On their own k-mesh, these sums have 0.21 states per eV and atom at the Fermi level.", "The resistivity times λ is 17.6 × 10⁻¹⁶ Ω m² in the ab plane and 20.9 along c, with a harmonic mean of 18.6."]}, "run_times": {"this_property": ["r²SCAN single point with band energies, 3 runs (5 atoms, 512 k-points): from 15 s (bands at 89 k-points) to 25 s (bands at 320 k-points) on 4 vCPUs (AMD EPYC), summing to 58 s.", "BoltzTraP2, band interpolation and Boltzmann transport, 2 runs (5 atoms, 3 bands): 7 s (89 irreducible k-points) and 8 s (210 irreducible k-points) on 4 vCPUs (AMD EPYC).", "Together these used 4.9 vCPU-minutes."]}}